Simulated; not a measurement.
{"property": "how strain changes a point defect's energies", "host": "fluorite-type CoSi2", "formula": "CoSi2", "defect": "W on a site of Co", "symbol": "W_Co", "method": "Plane-wave PAW DFT, in a supercell of 96 sites with 6×6×6 k-points, Methfessel–Paxton smearing of 0.2 eV and the defect's own symmetry, at 0 K and without vibrations, dispersion or spin–orbit coupling. It started on that site and was rattled and relaxed, and no other site was searched. PBEsol relaxed the atoms to 0.005 eV/Å without strain, and to 0.01 at each strain of the series. r²SCAN and RPBE each moved the atoms again, without strain. Each method has its own lattice and elastic constants, and its cutoff's middle is 390 eV in PBEsol, 570 eV in r²SCAN and 390 eV in RPBE. Each relaxed cell was searched for lower electronic states of that symmetry. A strained one starts from the unstrained structure and magnetic order, so another form may come lower under strain. Dipoles come from the stress less the perfect supercell's, averaged over the defect's own symmetry.", "known_error": "On about 4×4×4 k-points the main method (PBEsol, or RPBE in Fe, Co and Ni) missed 63 measured volumes of solutes and vacancies in elemental metals by just over 25% of their mean size on average, with every clear sign right, which narrowly fails a mark that was set beforehand. It was worst in iron and for both vacancies that were checked, whose contractions came out about twice the measured ones. No compound was checked. The series' departures from straight lines depend on the k-mesh, and are unsure.", "definitions": "Strain and stress are positive in tension. The conventional cell's a lies along x and its b in the plane of x and y, and tensors are listed as xx, yy, zz, yz, xz and xy. The elastic dipole is minus the formation energy's slope in the strain, with the atoms' chemical potentials fixed. The relaxation volume is that energy's slope in the pressure, where 1 Å³ is 6.24 meV/GPa. It's the crystal's change of volume at a fixed number of sites. An atom's listed neighbours are only its nearest, and may leave out bonds that are over about a tenth longer. Under biaxial strain the crystal is a film on the named plane with a free face, and under uniaxial stress a bar along the named direction with free sides, both by linear elasticity. Slopes are for the printed orientation under each equivalent plane or direction. The series takes at each sign the one that lowers the energy most, as if the defect could turn.", "notes": ["In PBEsol a first series tipped the defect into a form that is 0.07 eV lower even without strain, and all its values are for that form."], "host_crystal": {"space_group": "Fm-3m", "a_b_c_Å": {"PBEsol": [5.312, 5.312, 5.312], "r²SCAN": [5.315, 5.315, 5.315], "RPBE": [5.391, 5.391, 5.391]}, "volume_per_atom_Å3": {"PBEsol": 12.49, "r²SCAN": 12.51, "RPBE": 13.05}, "bulk_modulus_GPa": {"PBEsol": 194, "r²SCAN": 197, "RPBE": 171}, "elastic_constants_in_PBEsol_GPa": {"C11": 263, "C12": 160, "C44": 96}}, "structure_in_PBEsol": {"point_group_within_0.04_Å": "4mm", "in_words": "One W has 4 Si at 2.40 Å and 4 Si at 2.65 Å, and lies 0.71 Å from a site of Co, which in the perfect crystal has 8 neighbours at a mean 2.30 Å. The host's other largest moves are Si by 0.42 Å, Si by 0.42 Å, Si by 0.42 Å and Si by 0.42 Å.", "nearest_atoms_Å": ["W 0.00 0.00 0.00", "Si -1.62 -1.62 -0.71", "Si 1.62 1.62 -0.71", "Si -1.62 1.62 -0.71", "Si 1.62 -1.62 -0.71", "Si 1.31 1.31 1.90", "Si 1.31 -1.31 1.90", "Si -1.31 -1.31 1.90", "Si -1.31 1.31 1.90"]}, "Bader_charges_and_volumes_in_PBEsol": "W -0.26 e and 17.8 Å³; the perfect host's Co -1.17 e and 13.5 Å³; the perfect host's Si +0.58 e and 12.0 Å³", "elastic_dipole_eV": {"PBEsol": [16.9, 16.9, 3.6, 0.0, 0.0, 0.0], "r²SCAN": [17.6, 17.6, 3.8, 0.0, 0.0, 0.0], "RPBE": [15.5, 15.5, 3.9, 0.0, 0.0, 0.0]}, "relaxation_volume_Å3": {"PBEsol": 10.3, "r²SCAN": 10.6, "RPBE": 10.9}, "slopes_of_the_formation_energy": {"meV_per_%_of_biaxial_strain": {"(0 0 1)": {"PBEsol": -294, "r²SCAN": -306, "RPBE": -261}, "(0 1 0), (1 0 0)": {"PBEsol": 1, "r²SCAN": -2, "RPBE": 0}}, "meV_per_%_of_strain_under_uniaxial_stress": {"[1 0 0], [0 1 0]": {"PBEsol": -91, "r²SCAN": -96, "RPBE": -80}, "[0 0 1]": {"PBEsol": 92, "r²SCAN": 94, "RPBE": 80}}}, "agreement_of_the_methods": "Each of the defect's volumes and slopes has 3 methods. Of the 4 that aren't close to zero, they agree on every sign, and their range is a median 15% of the largest size.", "series_in_PBEsol": {"hydrostatic_pressure": {"volume_change_%": [-1.5, 0.0, 1.5], "pressure_GPa": [3.02, 0.0, -2.81], "defect": {"change_in_formation_energy_meV": [191, 0, -185], "mean_distance_from_W_to_its_8_nearest_Si_Å": [2.517, 2.527, 2.536]}}, "biaxial_strain_on_(0 0 1)_unless_another_is_named": {"strain_%": [-2.0, -1.0, 0.0, 1.0, 2.0], "stress_GPa": [-4.57, -2.27, 0.0, 2.28, 4.63], "volume_change_per_unit_strain": 0.78, "defect": {"plane": ["(0 1 0)", "(0 1 0)", null, "(0 0 1)", "(0 0 1)"], "change_in_formation_energy_meV": [-17, -5, 0, -287, -558], "mean_distance_from_W_to_its_8_nearest_Si_Å": [2.517, 2.524, 2.527, 2.539, 2.551]}}, "uniaxial_stress_along_[1 0 0]_unless_another_is_named": {"strain_%": [-1.0, 0.0, 1.0], "stress_GPa": [-1.47, 0.0, 1.36], "volume_change_per_unit_strain": 0.24, "defect": {"direction": ["[0 0 1]", null, "[1 0 0]"], "change_in_formation_energy_meV": [-93, 0, -92], "mean_distance_from_W_to_its_8_nearest_Si_Å": [2.53, 2.527, 2.53]}}}, "run_times": ["PBEsol relaxation, in the DFT code (96 atoms): 48 s on 16 vCPUs (AMD EPYC).", "PBEsol relaxation and search for lower states of the perfect supercell, in the DFT code (96 atoms): 55 s on 16 vCPUs (AMD EPYC).", "PBEsol relaxation and search for lower states, in the DFT code, 2 runs (96 atoms): 410 to 494 s each on 16 vCPUs (AMD EPYC).", "PBEsol relaxations and searches for lower states under strain of the perfect supercell, in the DFT code, 5 runs (96 atoms): 101 to 382 s each on 16 vCPUs (AMD EPYC).", "PBEsol relaxations and searches for lower states under strain, in the DFT code, 4 runs (96 atoms): 833 to 1,647 s each on 16 vCPUs (AMD EPYC).", "PBEsol relaxations and searches for lower states under strain, in the DFT code, in which at least one calculation stopped for want of memory, 2 runs (96 atoms): 349 to 403 s each on 16 vCPUs (AMD EPYC).", "PBEsol relaxations and searches for lower states under strain, in the DFT code, 2 runs (96 atoms): 1,025 to 2,085 s each on 32 vCPUs (Intel Xeon).", "r²SCAN relaxation and search for lower states of the perfect supercell, in the DFT code (96 atoms): 144 s on 16 vCPUs (AMD EPYC).", "r²SCAN relaxation and search for lower states, in the DFT code (96 atoms): 1,321 s on 16 vCPUs (AMD EPYC).", "RPBE relaxation and search for lower states of the perfect supercell, in the DFT code (96 atoms): 84 s on 16 vCPUs (AMD EPYC).", "RPBE relaxation and search for lower states, in the DFT code (96 atoms): 536 s on 16 vCPUs (AMD EPYC)."]}